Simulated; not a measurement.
{"formula": "ZrCo5", "space_group": "P6/mmm", "property": "magnetic ground state among collinear orders", "method": {"name": "r²SCAN", "program": "dft", "known_error": "On metals of V to Ni other than oxides and halides in our tests, it told rightly whether a magnet has a net moment or is an antiferromagnet in 82 of 96, made strong magnets' net moments 14% too large on average, and gave moments to 13 of 22 that have no magnetic order. Its competing phases and elements may have used any of our builds. Put on one zero, their energies agreed within 0.13 meV per atom in nine of ten, but about one magnetic run in fifty ended in another state."}, "notes": ["The moments are spins alone, and a site's is that within a sphere whose radius is about 0.4 of its atom's shortest bond.", "A label such as Co1 counts that element's sites, in the structure's order.", "Moments that are too large can reverse the polarisation's sign, as they do in iron.", "r²SCAN puts the magnetic metals Cr, Fe and Co too low in energy beside many of their compounds, so one that has been made can seem unstable, most of all where that element is among its competing phases.", "In our tests r²SCAN made most magnetic metals' net moments too large, a few by over half. A weak moment can be several times too large, and even a large one may not be real."], "caution": "Some of these results are doubtful; see the notes after them.", "values": {"magnetic_order": "ferromagnetic", "kind_of_order_is_decided_in_this_method": true, "net_moment_μB_per_formula_unit": 7.46, "magnetisation_T": 1.12, "site_moments_μB": {"Zr": -0.43, "Co1": 1.67, "Co2": 1.84}, "spin_polarisation_at_fermi_level_percent": -58, "list_of_orders": [{"order": "parallel spins", "energy_meV_per_magnetic_atom": 0}, {"order": "spins opposed in none of the Co2–Co2 pairs at 2.38 Å, half of the Co1–Co2 pairs at 2.41 Å and none of the Co1–Co1 pairs at 2.75 Å", "energy_meV_per_magnetic_atom": 132}, {"order": "spins opposed in none of the Co2–Co2 pairs at 2.38 Å, half of the Co1–Co2 pairs at 2.41 Å and all of the Co1–Co1 pairs at 2.75 Å", "energy_meV_per_magnetic_atom": 148}]}, "structure": {"cell": {"a": 4.757, "c": 3.952}, "sites": [["Zr", "1a", 0, 0, 0], ["Co", "2c", "1/3", "2/3", 0], ["Co", "3g", 0.5, 0, 0.5]], "relaxed_in": "r²SCAN", "starting_structure": "a calculated one from the Alexandria database"}, "ground_state": {"method": "r²SCAN", "program": "dft", "energy_above_hull_meV_per_atom": 73}, "notes_on_the_results": {"notes": ["By their coarse meshes of k-points, the list's energies can be several meV off.", "The polarisation is averaged over about 0.1 eV, and is negative since it favours the minority spin.", "Another structure of this formula, one built by analogy with a form of ZrNi₅, in space group F-43m, lies 21 meV per atom below the crystal.", "The opposed moments on Zr are too small to count in the order's name, and over 0.5 μB they would make it ferrimagnetic.", "This is the lowest state found from 12 collinear starts. The list's distances and energies, per Co, are from rougher runs with fewer k-points, on the structure relaxed from parallel spins. With the two compared states relaxed and with the full k-points, the best other state lies 119 meV per Co higher. The list leaves out further states, from +185 up."]}}